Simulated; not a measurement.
{"material": "P4mm BaTiO₃(210), distorted by relaxation, on Pm-3m RuAl(110)", "what": "A dielectric film's permittivity, and the inverse capacitance of its ideal interface, calculated in r²SCAN+rVV10", "check_against_measurements": "The interface capacitance from this method failed its check against measurements, so it is only an ideal, abrupt interface's and shouldn't be taken for a real device's. On six measured capacitors it did worse than guessing, being about 60 m²/F too low for two of amorphous Al₂O₃, for which sapphire stood in, and from 7 too low to 9 too high for the others. The permittivities were far better than guessing, but also missed the bars that were set beforehand: the static one through a few crystals with soft modes, and the electronic one narrowly.", "cell": {"method": "Both lattices are from r²SCAN+rVV10 in VASP, and the electrode is strained to fit the film. This is the pair's smallest fit, whose faces needn't be those that would grow. The learned potential PET-MAD, with D3's dispersion, relaxed 32 placings and chose the endings and how the two lie. r²SCAN+rVV10 in our DFT code then relaxed the stack to 0.01 eV/Å, within any symmetry that it nearly had, and with the electrode's last 3 Å held where that potential left it. The DFT runs have no spin. It wasn't searched for unstable modes, and nothing tests whether the two would react.", "film": {"bulk_lattice_lengths_A": [3.976, 3.976, 4.038], "atoms": 60, "thickness_between_outer_atoms_A": 20.5, "plane_at_the_interface_before_relaxing": "1 Ti and 2 O"}, "electrode": {"bulk_lattice_lengths_A": [2.979, 2.979, 2.979], "atoms": 30, "thickness_between_outer_atoms_A": 8.7, "plane_at_the_interface_before_relaxing": "3 Ru and 3 Al", "strain_in_the_plane": "−0.5% and −4.1%"}, "shortest_distance_across": "1.91 Å, from the electrode's Al to the film's O"}, "warnings": ["Some of these results are doubtful; see the notes after them."], "definitions": "The permittivity is along the film's normal. For a film of thickness t, 1/C per area is t/(ε ε₀) plus this one interface's inverse capacitance, and a capacitor's other interface adds its own. t counts from where the film would begin if all its atoms had the density of its middle, and each Å by which that plane is moved into the film adds 11.29/ε m²/F. A negative value only means that the film acts thinner than t. The added oxide thickness is the same quantity in Å of SiO₂. The electrode's imperfect screening is included. A small part of that, the Fermi level's rise within its bands, was worked out from its levels outside the program. Here t counts from 1.26 Å above the electrode's highest atom. Our DFT code's own output counts t from the input's dielectric_boundary, midway between the two sides, and lacks that small part, so it prints another value.", "with_relaxed_ions": {"method": "r²SCAN+rVV10, on 7×3 k-points with 0.15 eV of Gaussian smearing. A charged sheet over the film draws in 3×10¹² electrons per cm², and the values come from a straight line through the potential's change in the film. The ions relax in its field, at 0 K, with the film free along its normal and in shear but clamped in its plane. Constant forces cancel those that the first relaxation left.", "program": "Our DFT code (PAW, 500 eV)", "known_error": "The permittivity was a median of 4% from measurements at room temperature, on 39 crystals, but four of the five measured above 30 came out 18 to 110% too high. The inverse capacitance failed its check, and in trials on about 40 stacks a thicker film, a tighter relaxation or an electrode's finer k-mesh moved it by up to 0.8 m²/F, but for one that then fell into another structure.", "warnings": ["Some of these results are doubtful; see the notes after them."], "why_null": "The field in the film is too small, or of the wrong sign, to give a permittivity. The bulk crystal is unstable at 0 K in this functional, so the static permittivity depends on how the film has distorted. The inverse capacitance's own estimated error is 1.6 m²/F.", "errors_from_the_lines_bend_and_any_leak_alone": {"permittivity": 4.0, "inverse_capacitance_m2_per_F": 2.0}, "static_permittivity": null, "inverse_interface_capacitance_m2_per_F": null, "added_oxide_thickness_A": null, "notes_on_the_results": {"warnings": ["The gate stack's results may be inaccurate because the permittivity varies by 21.8% near the middle of the film. Use a thicker film of one material.", "The film's permittivity is -16.9, but a stable dielectric's is at least 1. Check that the film's structure is stable, and that none of its atoms are conducting.", "Relaxing the ions changes the inverse capacitance by 6 m²/F. So large a step can come from a soft shift of the whole film, which depends on this cell's own bonding."]}}, "with_frozen_ions": {"method": "r²SCAN+rVV10, on 7×3 k-points with 0.15 eV of Gaussian smearing. A charged sheet over the film draws in 3×10¹² electrons per cm², and the values come from a straight line through the potential's change in the film. The ions are frozen.", "program": "Our DFT code (PAW, 500 eV)", "known_error": "The permittivity was 5% too high on average, against 36 measured crystals. This inverse capacitance wasn't compared with measurements. A k-mesh twice as fine moved it by up to 0.3 m²/F on ten electrodes. VASP repeated it within 0.5 on five of the six stacks that had a value in both codes.", "warnings": ["Some of these results are doubtful; see the notes after them."], "errors_from_the_lines_bend_and_any_leak_alone": {"permittivity": 0.07, "inverse_capacitance_m2_per_F": 0.3}, "electronic_permittivity": 5.62, "inverse_interface_capacitance_m2_per_F": -1.4, "added_oxide_thickness_A": -0.5, "notes_on_the_results": {"warnings": ["The gate stack's results may be inaccurate because the permittivity varies by 1.3% near the middle of the film. Use a thicker film of one material."]}}, "bulk_crystal": {"method": "The dielectric response of the film's bulk crystal in r²SCAN+rVV10, along the film's normal, at 0 K and in a fixed cell", "program": "our DFT code", "known_error": "Against measurements, the electronic value was 5% too high on average (41 crystals). The static one was a median of 5% off (43), but up to 60% too high where a mode is soft, and over three times too high in rutile.", "why_null": "The crystal has an unstable mode at 0 K, and so no static permittivity.", "pressure_at_this_lattice_GPa": 0.0, "static_permittivity": null, "electronic_permittivity": 5.81}, "structure": {"about": "As relaxed above. The first 60 atoms are the film's.", "cell_in_the_plane_A": [[4.038, 0.0], [0.0, 8.891]], "symbols": "Ba O Ti O O Ba O Ti O O Ba O Ti O O Ba O Ti O O Ba O Ti O O Ba O Ti O O Ba O Ti O O Ba O Ti O O Ba O Ti O O Ba O Ti O O Ba O Ti O O Ba O Ti O O Ru Al Ru Al Ru Al Ru Al Ru Al Ru Al Ru Al Ru Al Ru Al Ru Al Ru Al Ru Al Ru Al Ru Al Ru Al", "positions_A": "4.01 1.96 36.88; 1.97 6.66 37.05; 2.01 8.05 36.02; 3.98 8.37 36.17; 1.98 3.62 36.17; -0.01 5.51 35.56; 1.97 1.13 35.43; 2.04 2.91 34.48; 3.97 2.82 34.42; 1.97 7.26 34.37; 0.00 0.15 33.48; 1.96 4.59 33.54; 2.10 6.31 32.56; 3.94 6.34 32.66; 1.97 1.86 32.58; 0.01 3.67 31.74; 1.96 8.11 31.71; 2.09 1.03 30.89; 3.94 0.99 30.81; 1.97 5.45 30.88; 0.01 7.21 29.94; 1.96 2.77 29.95; 2.09 4.51 28.99; 3.94 4.55 29.07; 1.97 0.08 29.00; 0.01 1.87 28.16; 1.96 6.31 28.16; 2.09 8.11 27.32; 3.94 8.08 27.25; 1.97 3.66 27.31; 0.01 5.41 26.37; 1.96 0.97 26.37; 2.09 2.70 25.42; 3.94 2.75 25.50; 1.97 7.17 25.44; 0.01 0.06 24.58; 1.96 4.52 24.59; 2.09 6.30 23.76; 3.94 6.28 23.68; 1.97 1.86 23.74; 0.01 3.60 22.81; 1.96 8.06 22.78; 2.08 0.90 21.84; 3.94 0.95 21.92; 1.97 5.36 21.90; 0.01 7.17 21.00; 1.96 2.71 21.02; 2.08 4.52 20.22; 3.95 4.45 20.13; 1.97 0.11 20.12; 0.00 1.76 19.25; 1.97 6.23 19.28; 2.10 7.97 18.18; 3.94 8.02 18.38; 1.98 3.55 18.29; 0.00 5.38 17.54; 1.97 0.78 17.12; 2.00 2.58 16.71; 4.00 2.69 16.57; 1.99 6.94 16.70; 1.99 0.82 6.00; 4.01 2.30 6.05; 4.01 0.82 8.15; 1.99 2.30 8.12; 1.99 0.82 10.28; 4.01 2.28 10.27; 4.01 0.84 12.46; 1.99 2.25 12.44; 1.99 0.76 14.68; 4.01 2.31 14.70; 1.99 3.79 6.00; 4.01 5.27 6.05; 4.01 3.78 8.15; 1.99 5.27 8.12; 1.99 3.77 10.26; 4.01 5.26 10.25; 4.01 3.75 12.39; 1.99 5.30 12.29; 1.99 3.86 14.45; 4.01 5.31 14.30; 1.99 6.75 6.00; 4.01 8.23 6.05; 4.01 6.75 8.15; 1.99 8.23 8.12; 1.99 6.77 10.24; 4.01 8.25 10.28; 4.01 6.77 12.36; 1.99 8.24 12.45; 1.99 6.69 14.72; 4.01 8.21 14.45"}, "notes_on_the_results": {"warnings": ["In the film's middle, bonds have changed by 0.05 Å rms and the spacing by +0.4%. So it is no longer quite the named crystal."]}, "run_times": ["structure search with the learned potential PET-MAD and D3 (90 atoms): 180 s on 16 vCPUs (AMD EPYC).", "r²SCAN+rVV10 relaxation of the stack in our DFT code (90 atoms): 838 s on 16 vCPUs (Intel Xeon).", "r²SCAN+rVV10 gating of the stack with frozen ions in our DFT code (90 atoms): 459 s on 16 vCPUs (AMD EPYC).", "r²SCAN+rVV10 gating of the stack with relaxed ions in our DFT code (90 atoms): 2,481 s on 32 vCPUs (AMD EPYC).", "r²SCAN+rVV10 dielectric response of the bulk crystal in our DFT code (5 atoms): 34 s on 16 vCPUs (AMD EPYC)."]}